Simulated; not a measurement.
{"material": "amorphous SiO₂/largely crystalline HfO₂ with an oxide layer of 75% Gd and 25% Ge", "family": "dipole layers between amorphous silica and largely crystalline hafnia", "design": {"dopant": "Ge", "codopant": "Gd", "share": 75}, "added_cations_1e14_per_cm2": {"Gd": 5.44, "Ge": 1.81}, "method": "Learned potentials made this structure. NEP89 quenched the two films, and PET-MAD relaxed them, and then, with every mass set to 25 u, melted the middle of the stack at 5000 K, held it at 3200 K for 4.5 ps, cooled it to 1400 K in 9 ps and then to 100 K, and relaxed it. r²SCAN in VASP at 420 eV (PAW, Γ point, dipole correction) then relaxed it for up to 12 steps, towards 0.12 eV/Å. Atoms tagged 0 stayed where the potentials put them, and those tagged 2 moved as one body. A threshold shift is the vacuum step of a blank, which is the same stack with a layer of HfO₂, less this stack's. The learned potential is poor for open 4f shells, so it melted Y in place of Gd, and only the DFT relaxation tells the two apart. There Gd is trivalent, with its 4f electrons held in the core, so their levels are left out of the gap. Our DFT code has no PAW file of Eu, Gd or Yb with 4f in the core, so VASP calculated these cells. The undoped ones are our DFT code's.", "check_against_measurements": "This method missed its check: for six elements, differences between mean shifts were 0.32 V off, where 0.25 was allowed and predicting no change gives 0.44. That supports a large change's direction, and not its size. The other quantities are unchecked. Measured with Gd alone, in other stacks: about −0.35 V from a cap of unknown dose, though +0.11 V without the gate's silicon overlayer (Caraveo-Frescas et al., Applied Physics Letters, 2012). No measured shift was compared for Ge.", "limits": "There is no silicon channel, gate metal or fixed charge, and the layer was put at the interface by hand. The potentials have no explicit long-range electrostatics. PET-MAD's energies favour large dipoles more than r²SCAN's do, so it probably exaggerates differences between layers. The slab's free faces can set its gap. The melt's height is fixed by an assumed volume for each oxide, which the added thickness mostly repeats.", "note": "This is one small glass. Its step scatters from glass to glass by 0.6 to 1.2 V, depending on the layer, so only the mean of many is a prediction. A state's shares are of its weight inside VASP's PAW spheres, and another division would give other shares.", "zero_of_the_shifts": "The blank only adds HfO₂ to HfO₂, which should shift nothing, yet its vacuum step lies 0.26 ± 0.05 V from that of the stack with no layer, for an unknown cause. So the zero of these shifts is unsure by about that much, and those from the blank were mostly more negative than the measured ones.", "threshold_shift_of_all_cells_V": {"mean": -0.382, "standard_error": 0.074, "cells": 127, "mean_from_the_stack_with_no_layer": -0.122}, "r2SCAN": {"vacuum_step_hafnia_less_silica_eV": -0.55, "slab_gap_eV": 4.326, "highest_filled_state_shares": {"O": 0.92, "Si": 0.0, "Hf": 0.08, "Gd": 0.0, "Ge": 0.0}, "lowest_empty_state_shares": {"O": 0.44, "Si": 0.21, "Hf": 0.08, "Gd": 0.21, "Ge": 0.06}, "threshold_shift_V": -0.426, "largest_force_left_eV_per_angstrom": 0.105, "dopants": {"Gd": {"effective_coordination_number": 4.99, "oxygen_bond_angstrom": 2.286, "share_of_its_oxygens_on_Si": 0.54, "share_of_its_oxygens_on_Hf": 0.54}, "Ge": {"effective_coordination_number": 4.37, "oxygen_bond_angstrom": 1.802, "share_of_its_oxygens_on_Si": 0.11, "share_of_its_oxygens_on_Hf": 0.56}}, "Si_O_Si_bridges": 41, "oxygens_on_one_Si": 14, "O_O_bonds": 0}, "structure_from_the_learned_potentials": {"cell_angstrom": [10.5, 10.5, 29.0], "elements": "O O O O O O Si O Si Si Si O O O O O Si Si Si O O O O O O Si Si Si O O O Si O O O O Si O O O O Si O O O O Si Si O O Si Si O O Si O O O O O Si Si Si Si O O O Si O O O Si O O Hf O O Hf O Hf O O O Hf O Hf O O O O Hf O Hf Hf Hf Hf O O O O O O Hf O O O Hf O Hf O O O O Hf O O Hf Hf O O O Hf O O Hf O Hf O O O Hf Hf O O O Hf Hf O O O O Hf O O Gd Gd O O O O Gd O O O Gd Ge Gd O O Ge O O O Gd O", "tags": "101110011011010001010010011000100001011110010000100011110011111001010101211122122221221112212111211211222111121122221212211221122111221221112221111111111111111111111", "positions_angstrom": [[7.818, 2.391, 9.975], [5.072, 6.774, 6.374], [3.908, 6.117, 10.743], [8.05, 4.098, 11.717], [1.1, 9.168, 12.487], [7.881, 7.636, 6.037], [1.552, 8.604, 6.379], [6.802, 8.477, 10.896], [3.04, 5.419, 9.592], [4.148, 9.952, 6.212], [8.174, 9.354, 10.621], [10.152, 7.933, 14.386], [2.979, 3.093, 6.281], [3.364, 2.925, 12.4], [3.766, 5.393, 8.104], [9.77, 1.144, 8.469], [4.413, 2.364, 6.513], [6.499, 2.76, 14.197], [8.202, 1.289, 8.872], [3.022, 3.804, 10.028], [1.189, 4.68, 7.863], [5.832, 3.13, 6.205], [0.42, 1.214, 12.114], [2.469, 7.542, 7.244], [9.342, 5.638, 5.316], [1.158, 8.23, 13.818], [3.484, 2.714, 14.033], [9.357, 4.074, 5.762], [6.7, 7.83, 8.228], [0.802, 9.751, 7.243], [1.558, 6.186, 9.637], [0.252, 5.694, 8.724], [4.373, 0.968, 5.664], [9.897, 6.681, 7.724], [2.63, 5.498, 5.781], [7.409, 5.963, 10.161], [3.447, 0.871, 8.666], [7.123, 2.095, 12.734], [0.642, 10.015, 9.963], [5.475, 3.141, 10.947], [9.415, 6.137, 12.194], [7.42, 2.819, 6.485], [1.883, 1.278, 8.483], [1.946, 6.827, 13.511], [0.444, 3.66, 5.675], [4.423, 2.023, 8.101], [1.805, 4.212, 6.406], [0.62, 0.262, 8.482], [4.793, 6.63, 14.266], [3.784, 10.035, 7.804], [9.432, 7.019, 6.184], [6.34, 7.835, 6.651], [2.371, 1.839, 14.804], [9.756, 4.984, 9.774], [7.328, 7.474, 9.661], [1.034, 1.548, 19.749], [8.34, 2.939, 5.076], [7.462, 1.465, 7.418], [6.656, 9.626, 15.561], [3.718, 1.17, 10.29], [3.887, 2.707, 10.845], [8.733, 5.385, 10.974], [5.384, 9.862, 16.454], [3.541, 6.37, 6.829], [8.438, 3.956, 7.161], [7.663, 10.46, 9.569], [2.795, 9.296, 5.507], [7.036, 2.932, 11.275], [5.598, 9.187, 6.087], [7.6, 2.344, 15.277], [0.24, 7.899, 5.64], [0.308, 10.229, 11.55], [7.768, 3.13, 21.905], [3.599, 3.091, 18.213], [2.276, 6.584, 19.823], [8.89, 6.646, 18.314], [7.767, 10.131, 21.906], [3.929, 1.376, 22.403], [10.307, 9.023, 17.347], [1.263, 6.626, 23.498], [7.811, 1.378, 23.863], [10.295, 6.628, 22.104], [10.294, 3.127, 22.106], [7.573, 3.015, 19.733], [2.558, 4.876, 23.874], [1.264, 3.126, 23.498], [1.185, 3.84, 17.876], [8.772, 1.365, 20.308], [6.27, 1.289, 19.938], [7.811, 4.878, 23.861], [6.518, 3.125, 23.492], [3.635, 8.251, 20.264], [9.181, 4.877, 22.39], [2.193, 3.176, 19.713], [4.999, 4.757, 18.453], [7.564, 10.256, 19.724], [0.117, 1.376, 23.918], [1.07, 4.856, 20.178], [6.455, 8.439, 20.01], [5.371, 1.375, 23.924], [4.993, 2.202, 14.297], [1.094, 8.532, 19.875], [1.264, 10.125, 23.498], [0.117, 4.877, 23.92], [2.517, 6.629, 21.916], [5.099, 5.201, 16.417], [9.006, 1.669, 16.73], [8.882, 3.302, 18.076], [4.763, 1.418, 18.508], [10.294, 10.126, 22.107], [7.72, 6.477, 15.241], [6.438, 4.788, 19.937], [5.042, 10.126, 22.111], [6.518, 6.625, 23.491], [2.558, 1.379, 23.875], [5.37, 8.375, 23.923], [4.856, 8.184, 18.684], [9.181, 1.376, 22.391], [3.605, 1.4, 20.251], [2.516, 3.13, 21.915], [7.768, 6.63, 21.905], [7.476, 6.615, 19.8], [8.904, 4.832, 20.263], [2.559, 8.378, 23.872], [3.93, 8.376, 22.401], [8.98, 8.461, 20.088], [10.162, 4.92, 18.666], [5.371, 4.876, 23.923], [7.81, 8.377, 23.86], [10.169, 3.464, 14.626], [1.986, 10.382, 19.953], [1.293, 3.533, 15.834], [0.116, 8.375, 23.92], [5.042, 3.126, 22.111], [0.809, 6.628, 18.39], [6.518, 10.125, 23.493], [9.182, 8.376, 22.39], [6.1, 2.997, 18.183], [5.801, 9.993, 18.119], [6.037, 6.62, 18.359], [5.042, 6.625, 22.109], [3.929, 4.876, 22.402], [2.516, 10.132, 21.916], [3.668, 4.912, 20.167], [9.707, 5.759, 14.293], [8.696, 8.907, 15.815], [3.468, 6.564, 18.153], [9.139, 9.95, 11.766], [8.302, 0.255, 17.857], [3.052, 4.199, 14.596], [3.575, 5.666, 12.752], [4.464, 0.703, 16.421], [2.986, 10.313, 18.278], [4.435, 8.517, 16.61], [3.053, 6.768, 15.867], [6.116, 5.776, 15.099], [9.38, 1.723, 13.491], [0.509, 1.699, 16.66], [8.855, 8.148, 9.737], [10.212, 8.04, 18.767], [2.046, 8.822, 15.066], [9.364, 0.341, 15.098], [6.379, 4.37, 13.992], [2.09, 0.148, 16.288], [0.992, 5.521, 15.749]]}, "structure_after_r2SCAN": {"cell_angstrom": [10.5, 10.5, 29.0], "elements": "O O O O O O Si O Si Si Si O O O O O Si Si Si O O O O O O Si Si Si O O O Si O O O O Si O O O O Si O O O O Si Si O O Si Si O O Si O O O O O Si Si Si Si O O O Si O O O Si O O Hf O O Hf O Hf O O O Hf O Hf O O O O Hf O Hf Hf Hf Hf O O O O O O Hf O O O Hf O Hf O O O O Hf O O Hf Hf O O O Hf O O Hf O Hf O O O Hf Hf O O O Hf Hf O O O O Hf O O Gd Gd O O O O Gd O O O Gd Ge Gd O O Ge O O O Gd O", "tags": "101110011011010001010010011000100001011110010000100011110011111001010101211122122221221112212111211211222111121122221212211221122111221221112221111111111111111111111", "positions_angstrom": [[7.772, 2.423, 9.915], [5.072, 6.774, 6.374], [3.931, 6.201, 10.669], [8.046, 4.085, 11.677], [1.084, 9.045, 12.376], [7.881, 7.636, 6.037], [1.552, 8.604, 6.379], [6.812, 8.463, 10.898], [3.036, 5.466, 9.576], [4.148, 9.952, 6.212], [8.178, 9.344, 10.617], [10.043, 7.898, 14.284], [2.979, 3.093, 6.281], [3.326, 2.941, 12.364], [3.766, 5.393, 8.104], [9.77, 1.144, 8.469], [4.413, 2.364, 6.513], [6.439, 2.758, 14.104], [8.202, 1.289, 8.872], [2.977, 3.861, 10.048], [1.189, 4.68, 7.863], [5.832, 3.13, 6.205], [0.513, 1.154, 12.035], [2.469, 7.542, 7.244], [9.342, 5.638, 5.316], [1.05, 8.103, 13.702], [3.405, 2.676, 13.997], [9.357, 4.074, 5.762], [6.7, 7.83, 8.228], [0.802, 9.751, 7.243], [1.545, 6.211, 9.622], [0.252, 5.694, 8.724], [4.373, 0.968, 5.664], [9.897, 6.681, 7.724], [2.63, 5.498, 5.781], [7.4, 5.936, 10.089], [3.447, 0.871, 8.666], [7.026, 2.083, 12.631], [0.653, 9.955, 9.908], [5.432, 3.208, 10.867], [9.383, 6.186, 12.088], [7.42, 2.819, 6.485], [1.883, 1.278, 8.483], [1.742, 6.653, 13.398], [0.444, 3.66, 5.675], [4.423, 2.023, 8.101], [1.805, 4.212, 6.406], [0.62, 0.262, 8.482], [4.673, 6.597, 14.099], [3.784, 10.035, 7.804], [9.432, 7.019, 6.184], [6.34, 7.835, 6.651], [2.266, 1.772, 14.671], [9.754, 4.941, 9.734], [7.32, 7.466, 9.659], [0.976, 1.571, 19.545], [8.34, 2.939, 5.076], [7.462, 1.465, 7.418], [6.553, 9.652, 15.322], [3.706, 1.189, 10.281], [3.852, 2.735, 10.819], [8.72, 5.368, 10.916], [5.3, 9.878, 16.251], [3.541, 6.37, 6.829], [8.438, 3.956, 7.161], [7.666, 10.474, 9.592], [2.795, 9.296, 5.507], [6.985, 2.959, 11.215], [5.598, 9.187, 6.087], [7.544, 2.318, 15.16], [0.24, 7.899, 5.64], [0.346, 10.171, 11.495], [7.7, 3.18, 21.654], [3.537, 3.12, 18.015], [2.213, 6.623, 19.617], [8.852, 6.771, 18.033], [7.7, 10.181, 21.654], [3.862, 1.426, 22.151], [10.425, 9.146, 17.158], [1.196, 6.675, 23.246], [7.744, 1.428, 23.611], [10.228, 6.677, 21.852], [10.227, 3.177, 21.854], [7.503, 3.055, 19.495], [2.491, 4.926, 23.622], [1.196, 3.175, 23.247], [1.117, 3.812, 17.719], [8.688, 1.412, 20.052], [6.208, 1.32, 19.676], [7.743, 4.927, 23.609], [6.451, 3.174, 23.241], [3.588, 8.291, 20.04], [9.114, 4.926, 22.138], [2.12, 3.202, 19.506], [4.94, 4.778, 18.289], [7.486, 10.286, 19.502], [0.05, 1.426, 23.667], [1.004, 4.909, 19.93], [6.414, 8.464, 19.778], [5.304, 1.425, 23.672], [4.932, 2.224, 14.23], [1.054, 8.551, 19.701], [1.197, 10.174, 23.247], [0.05, 4.927, 23.668], [2.45, 6.679, 21.665], [4.978, 5.204, 16.261], [8.941, 1.656, 16.582], [8.813, 3.333, 17.843], [4.685, 1.447, 18.276], [10.226, 10.175, 21.855], [7.586, 6.513, 15.138], [6.391, 4.824, 19.726], [4.974, 10.175, 21.859], [6.45, 6.674, 23.24], [2.491, 1.429, 23.623], [5.303, 8.424, 23.672], [4.817, 8.208, 18.484], [9.114, 1.426, 22.139], [3.537, 1.426, 20.019], [2.449, 3.18, 21.664], [7.701, 6.679, 21.654], [7.445, 6.65, 19.55], [8.855, 4.927, 19.984], [2.491, 8.428, 23.62], [3.863, 8.425, 22.149], [8.937, 8.517, 19.857], [10.13, 4.977, 18.397], [5.304, 4.925, 23.672], [7.743, 8.427, 23.608], [10.093, 3.4, 14.457], [1.931, 10.415, 19.735], [1.186, 3.474, 15.703], [0.049, 8.424, 23.669], [4.975, 3.175, 21.859], [0.783, 6.684, 18.158], [6.451, 10.174, 23.241], [9.114, 8.425, 22.138], [6.031, 3.035, 17.97], [5.75, 10.005, 17.905], [5.992, 6.635, 18.149], [4.975, 6.674, 21.857], [3.862, 4.925, 22.15], [2.449, 10.182, 21.664], [3.602, 4.938, 19.961], [9.533, 5.692, 14.216], [8.585, 8.895, 15.729], [3.434, 6.584, 17.992], [9.163, 9.956, 11.733], [8.261, 0.168, 17.625], [2.937, 4.15, 14.573], [3.439, 5.584, 12.641], [4.388, 0.722, 16.246], [2.942, 10.302, 18.083], [4.372, 8.518, 16.426], [2.953, 6.699, 15.775], [6.003, 5.799, 14.966], [9.339, 1.675, 13.315], [0.412, 1.701, 16.52], [8.846, 8.147, 9.71], [10.198, 8.11, 18.549], [1.988, 8.679, 14.911], [9.327, 0.321, 14.954], [6.354, 4.371, 13.89], [1.889, 0.025, 16.151], [0.754, 5.436, 15.704]]}, "run_times": ["melt and quench of 2 cells with the learned potential PET-MAD, 64 runs (165 atoms): 3,140 to 6,475 s each on 4 vCPUs (AMD EPYC, Intel Xeon).", "r²SCAN relaxation in VASP, 128 runs (165 atoms): 1,196 to 7,557 s each on 16 vCPUs (AMD EPYC, Intel Xeon).", "HSE06 single point in VASP, 4 runs (165 atoms): 1,632 to 2,377 s each on 16 vCPUs (AMD EPYC)."]}